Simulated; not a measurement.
{"formula": "Ti2VTe4", "space_group": "Cm", "property": "Bader charges", "method": {"name": "r²SCAN, with Bader's analysis of the density", "program": "our DFT code", "known_error": "In our tests on over 100 crystals, our DFT code's and VASP's mean charges of an element differed by 0.01 e in the median, and by about 0.3 e at most, in perchlorates, where our DFT code's match a calculation with all the electrons."}, "notes": ["Sites are numbered by element in the order of the structure's list, and are given only where an element's atoms differ by 0.05 e or more.", "A Bader charge is not an oxidation state: in a salt it's usually smaller, and in an alloy it also counts how the atoms share the space.", "Our own script averages the atoms' charges, and gives any maximum of the density on a bond between two like atoms of a non-metal or metalloid to those atoms.", "The values leave out spin–orbit coupling.", "The remaining notes are on the crystal's structure and ground state.", "r²SCAN can choose the wrong magnetic order, or give one to a crystal that really has none."], "caution": "The crystal's structure or ground state is in some doubt; see the notes after the results.", "structure": {"cell": {"a": 14.439, "b": 3.96, "c": 7.018, "beta": 118.48}, "sites": [["Ti", "2a", 0, 0, 0], ["Ti", "2a", 0.2417, 0, 0.2805], ["V", "2a", 0.496, 0, 0.5645], ["Te", "2a", 0.1318, 0, 0.8289], ["Te", "2a", 0.3627, 0, 0.7421], ["Te", "2a", 0.612, 0, 0.323], ["Te", "2a", 0.8785, 0, 0.2499]], "relaxed_in": "r²SCAN", "starting_structure": "a calculated one from the Materials Project"}, "values": {"mean_charges_e": {"Ti": 1.39, "V": 1.09, "Te": -0.97}, "charges_of_unlike_sites_e": {"Ti1": 1.43, "Ti2": 1.35, "Te1": -0.92, "Te2": -0.95, "Te3": -1.01, "Te4": -0.99}, "mean_basin_volumes_Å3": {"Ti": 11.9, "V": 12.7, "Te": 35.0}}, "ground_state": {"method": "r²SCAN", "program": "our DFT code", "energy_above_hull_meV_per_atom": 28, "magnetic_order": "antiferromagnetic", "kind_of_order_is_decided_in_this_method": false}, "notes_on_the_results": {"notes": ["The remaining notes are on the crystal's structure and ground state.", "The crystal lies 28 meV per atom above another structure of this formula, one from the Materials Project in space group C2/m.", "The magnetic order is undecided, since the lowest states are too close to rank with confidence.", "In its magnetic order, a distortion strains the crystal by up to 0.4% and shifts atoms by up to 0.02 Å, which is averaged out in the structure that is given.", "Calculated moments can open a gap as narrow as this crystal's in one that is really a metal, as r²SCAN's do in TaSe₂, though a real gap may also be wider."]}, "run_times": {"this_property": ["Our DFT code, r²SCAN single point with Bader charges (14 atoms, 280 k-points, spin-polarised): 5.2 min on 16 vCPUs (AMD EPYC)."]}}